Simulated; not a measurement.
{"formula": "Sr2Cr3As2O2", "space_group": "I4/mmm", "property": "dilute substitutional solute", "of": {"solute": "Ni"}, "method": {"name": "r²SCAN supercell, relaxed in a fixed cell and corrected for its strain", "program": "dft", "known_error": "In pure non-magnetic metals, plain r²SCAN missed 22 measured heats of solution by 0.13 eV on average and up to 0.5, 32 changes of volume by 0.6 Å³ and up to 3.8, with transition metals' the worst, and 18 bindings with a vacancy by 0.07 eV and up to 0.2, and all three heats at saturation were 0.3 to 0.7 eV too high; no compound was checked; no magnet was checked in this functional."}, "notes": ["An element's sites are numbered in the order in which the structure lists them.", "The remaining notes are on the crystal's structure and ground state.", "r²SCAN can give a metal moments that are too large, or that the real one lacks, and can choose the wrong order.", "r²SCAN's large moments on Cr made several metals' volumes over 5% too large in our tests."], "values": {"replaces": "Cr", "site": ["Cr", "4d", 0, 0.5, 0.25], "heat_of_solution_from_its_element_eV": -0.13, "chemical_potential_of_the_replaced_atom_for_that_heat_from_its_element_eV": -0.24, "heat_of_solution_at_saturation_eV": 0.09, "change_of_volume_Å3_per_solute_atom": -3.5, "solute_moment_μB": 0.4}, "structure": {"cell": {"a": 4.043, "c": 18.728}, "sites": [["Sr", "4e", 0, 0, 0.4118], ["Cr", "2a", 0, 0, 0], ["Cr", "4d", 0, 0.5, 0.25], ["As", "4e", 0, 0, 0.1678], ["O", "4c", 0, 0.5, 0]], "relaxed_in": "r²SCAN", "starting_structure": "a calculated one from the Open Quantum Materials Database"}, "ground_state": {"method": "r²SCAN", "program": "dft", "energy_above_hull_meV_per_atom": 0, "magnetic_order": "antiferromagnetic"}, "notes_on_the_results": {"notes": ["One atom of Ni took the place of one of Cr or As or Sr or O in an antiferromagnetic supercell of 90 atoms that repeats every 9.0 Å, and the atoms were relaxed in the fixed cell. Each of six unlike sites was calculated.", "Its heat of solution on Cr2 is −0.13 eV, counted from ferromagnetic fcc Ni (space group Fm-3m), so dissolving it gives off heat. That is for the growth of the host that favours the solute most, with a chemical potential, counted from the element at 0 K, of −0.24 eV for Cr, in equilibrium with solid SrCr₂O₄ from the Materials Project, solid CrAs from the Materials Project and solid SrAs from the Materials Project. The heat would be 1.36 eV on Cr1, 2.07 eV on As, 2.82 eV on Sr, 2.95 eV on O and 2.96 eV on O, in the growth that favours each. So those differences needn't be site preferences. The Ni prefers the site of Cr2 to that of As by 2.70 eV where the host is grown poorest in Cr, the site of Cr2 to that of As by 1.96 eV where it is poorest in As, the site of Cr2 to that of As by 2.21 eV where it is poorest in Sr, and the site of Cr2 to that of As by 2.10 eV where it is poorest in O. At saturation the heat on Cr2 is 0.09 eV, with chemical potentials, counted from the elements at 0 K, of −0.18 eV for Ni and −0.20 eV for Cr, in equilibrium with solid Sr₄As₂O from the Materials Project, solid SrCr₂O₄ from the Materials Project, solid SrAs from the Materials Project and solid SrNi₅As₃ from the Materials Project. The higher the heat at saturation, the less dissolves.", "With the Ni on Cr2, relaxing moves the nearest atoms: 4 As by 0.10 Å inwards; 4 Cr by 0.01 Å inwards. The Ni ends 0.02 Å off the site, and as nearest neighbours has 4 As at 2.44 Å and 4 Cr at 2.85 Å. By the cell's stress and the host's bulk modulus, each atom of Ni would shrink the crystal by 3.5 Å³, or 20% of a mean atom's volume. The Ni has a moment of 0.39 μB. A real solute's may fluctuate or be screened, which this calculation can't show, and its size and heat depend on it. The cell has a net moment of 2.48 μB, against the solute's.", "On Cr1 the Ni would change the volume by −1.3 Å³, has a moment of 1.39 μB, and has 4 O at 2.06 Å. On As it would change the volume by −1.8 Å³, has next to no moment, and has 4 Cr at 2.41 to 2.48 Å. On Sr it would change the volume by −6.4 Å³, ends 1.37 Å off the site, has a moment of 0.66 μB, and has 1 O at 1.98 Å and 2 As at 2.35 Å. On O it would change the volume by +13.8 Å³, ends 2.01 Å off the site, has next to no moment, and has 2 As at 2.28 Å, 2 Sr at 2.49 Å and 1 Cr at 2.71 Å.", "No site between the atoms was calculated. Each cell was relaxed again after the Ni had been pushed 0.3 Å off its place, so that no symmetry could hold it. That lowered the cell's energy by 1.24 eV for the lone Ni on O and 1.28 eV for the lone Ni on O, and the results above are for those forms. A lower form may still have been missed. Zero-point motion and the entropy of vibrations are left out."]}, "run_times": {"this_property": ["Choice of a supercell: 1 s on 16 vCPUs (AMD EPYC).", "r²SCAN single point, 22 runs (spin-polarised): from 77 s (90 atoms, 12 k-points) to 13 min (90 atoms, 120 k-points) on 16 vCPUs, summing to 86 min.", "r²SCAN single point, 5 runs (90 atoms, 120 k-points, spin-polarised): 7.2 to 14 min each on 32 vCPUs, summing to 51 min.", "r²SCAN relaxation in a fixed cell, 20 runs (90 atoms, 12 k-points, spin-polarised): from 1.9 min (4 steps) to 17 min (15 steps) on 16 vCPUs, summing to 1.8 h.", "Together these used 79 vCPU-hours.", "Its runs, timed or not, include those on the perfect crystal, but not any shared ones behind its elements' energies and its competing phases."]}}